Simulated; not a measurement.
{"formula": "CaPd3Ti4O12", "space_group": "Im-3", "property": "refractive index and optical absorption", "method": {"name": "r²SCAN by independent particles, moved to HSE06's gap, without excitons, local fields, phonons or spin–orbit coupling", "program": "dft", "known_error": "In our tests on 54 crystals with direct gaps over 1.2 eV, it missed the refractive index measured below the gap by 3% on average, while Abbe numbers were about a quarter too high, and absorption near the edge was often only half the measured."}, "notes": ["The onsets share the error of HSE06's gap. We have no test on such crystals, and in our tests on nine compounds of Pd, Pt or Ir without moments, none an oxide, fluoride or chloride, HSE06 missed the measured gap by 0.3 eV on average, either way.", "The remaining notes are on the crystal's structure and ground state.", "The measured crystal that matches it was made under high pressure, and may be only metastable at normal pressure."], "caution": "Some of these results are doubtful; see the notes after them.", "structure": {"cell": {"a": 7.494}, "sites": [["Ca", "2a", 0, 0, 0], ["Pd", "6b", 0, 0.5, 0.5], ["Ti", "8c", 0.25, 0.25, 0.25], ["O", "24g", 0, 0.1791, 0.2946]], "relaxed_in": "r²SCAN", "starting_structure": "a measured one from the Crystallography Open Database"}, "values": {"refractive_index_at_long_wavelengths": 2.65, "electronic_permittivity": 7.02, "refractive_index_at_589_nm": 2.97, "abbe_number": null, "onset_of_direct_absorption_at_1_per_μm_eV": 2.22, "onset_above_band_gap_eV": 0.08, "onset_of_direct_absorption_at_10_per_μm_eV": 2.48, "direct_absorption_at_589_nm_per_μm": 0, "efficiency_of_an_ideal_solar_cell_0.5_μm_thick_by_direct_absorption_percent": 17.7}, "ground_state": {"method": "r²SCAN", "program": "dft", "energy_above_hull_meV_per_atom": 80, "magnetic_order": "none"}, "notes_on_the_results": {"notes": ["Every transition is moved up by 1.35 eV, which makes the least direct gap 2.14 eV, as in HSE06. That is also its band gap.", "The transition across r²SCAN's least direct gap, at Γ, is forbidden or nearly so: its Kane energy 2|p|²/m is under 0.01 eV. The first transition at that point whose mean Kane energy is 1 eV or more lies 1.95 eV higher.", "Up to 9 eV, the mean ε₂, smoothed, has 5 peaks, of which the lowest in energy and the most prominent are 2.7 at 2.6 eV, 5.5 at 3.7 eV, 8.8 at 5.6 eV and 9.2 at 6.5 eV.", "The index rises by 0.2038 from 656 to 486 nm, for an Abbe number of 9.7, which doesn't count, since the crystal absorbs at or near those wavelengths.", "Sunlight (AM1.5G) offers 11.8 mA/cm² above the band gap of 2.14 eV, of which a film 500 nm thick on a mirror, with no reflection at its front, absorbs 10.5. With only the radiative loss of a perfect absorber with that gap, a film's efficiency would be 17.7%. That is as uncertain as the absorption near the edge.", "The shift exceeds the gap that it corrects, so the strength of the absorption near the edge is uncertain.", "The remaining notes are on the crystal's structure and ground state.", "In our tests on compounds of Rh, Ir, Pd, Pt or Au with oxygen or a halogen, so narrow a gap in r²SCAN was typically 45 to 65% narrower than HSE06's, which may itself be too wide."]}, "run_times": {"this_property": ["HSE06 single point with band energies (20 atoms, 5×5×5 k-mesh, bands at 2 k-points): 50 s on 16 vCPUs (AMD EPYC).", "r²SCAN single point with independent-particle optics, 2 runs (20 atoms, 6×6×6 k-mesh): 14 s (1 k-point for the optics, 65 empty bands) and 3.7 min (91 empty bands) on 4 vCPUs (AMD EPYC).", "Together these used 29 vCPU-minutes."]}}